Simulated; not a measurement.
{"formula": "BaPdWO6", "space_group": "P312", "property": "surface energy and band edges", "of": {"face": "(0 0 0 1)", "termination": "half a plane of Ba, with 3 O at 1.77 Å beneath it as cut"}, "method": {"name": "r²SCAN on a slab, with HSE06 for the band edges that are marked so", "program": "dft", "known_error": "In our tests on ten faces, ionisation energies were on average 0.4 eV off in HSE06 and 0.8 in r²SCAN, and up to 1.1 and 1.7 too low (MgO), and seven faces' affinities 0.3 and 0.4 eV off on average, and up to 0.9 and 1.2; the surface energy is untested."}, "notes": ["The cut leaves half of one plane on each side, and a face that ends in a whole plane can have very different values.", "The cut breaks 12.5 Ba–O (2.69 Å) bonds per nm², for the two new faces together.", "The slab is bare and stoichiometric. A learned potential (PET-OMat) chose its cut and starting positions, from which r²SCAN relaxed it, with its middle held. A reconstruction may have been missed.", "The values leave out spin–orbit coupling.", "The remaining notes are on the crystal's structure and ground state.", "In our tests on compounds of Rh, Ir, Pd, Pt or Au with oxygen or a halogen, the gap in r²SCAN was typically 30 to 50% narrower than HSE06's, which may itself be too wide."], "structure": {"cell": {"a": 5.256, "c": 5.719}, "sites": [["Ba", "1a", 0, 0, 0], ["Pd", "1d", "1/3", "2/3", 0.5], ["W", "1f", "2/3", "1/3", 0.5], ["O", "6l", 0.3895, 0.0112, 0.6897]], "relaxed_in": "r²SCAN", "starting_structure": "a calculated one from the Alexandria database", "slab": {"atoms": 72, "thickness_A": 22.9, "surface_cell": {"a": 5.26, "b": 9.1, "gamma": 90.0}}}, "values": {"surface_energy_J_per_m2": 0.8, "ionisation_energy_eV": 3.79, "electron_affinity_eV": 1.95, "ionisation_energy_hse06_eV": 4.68, "electron_affinity_hse06_eV": 1.6, "gap_at_face_eV": 1.84, "tensile_surface_stress_averaged_over_directions_N_per_m": -0.5, "outer_atoms_move_out_from_slab_middle_A": {"Ba": -0.48}}, "ground_state": {"method": "r²SCAN", "program": "dft", "energy_above_hull_meV_per_atom": 79, "magnetic_order": "none"}, "run_times": {"this_property": ["The learned potential PET-OMat, first guess at the structure, which DFT may not use (9 atoms): 8 s on 4 vCPUs (AMD EPYC).", "The learned potential PET-OMat, screening and relaxations of candidate slabs, 5 runs (at most 128 atoms): from 1.7 min (1 face) to 8.4 min (13 faces) on 16 vCPUs, summing to 20 min.", "r²SCAN single point, 17 runs: from 20 s (54 atoms, 6 k-points, cell with vacuum) to 1.8 min (45 atoms, 110 k-points, cell with vacuum) on 16 vCPUs, summing to 12 min.", "r²SCAN single point, 6 runs: from 18 s (9 atoms, 84 k-points) to 36 s (9 atoms, 288 k-points) on 4 vCPUs (Intel Xeon), summing to 2.6 min.", "r²SCAN relaxation in a fixed cell, 8 runs (cell with vacuum): from 34 s (36 atoms, 6 k-points, 10 steps) to 1.7 min (81 atoms, 9 k-points, 8 steps) on 16 vCPUs, summing to 8.6 min.", "r²SCAN single point with band energies, 4 runs (cell with vacuum): from 92 s (72 atoms, 12 k-points, bands at 18 k-points) to 5.9 min (81 atoms, 16 k-points, bands at 14 k-points) on 16 vCPUs, summing to 11 min.", "r²SCAN single point with band energies, 2 runs (9 atoms, bands at 1 k-point): 11 s (81 k-points) and 11 s (4×4×4 k-mesh) on 4 vCPUs (Intel Xeon).", "HSE06 single point with band energies (9 atoms, 81 k-points, bands at 2 k-points): 12 s on 16 vCPUs (AMD EPYC).", "HSE06 single point, 4 runs (6 k-points, cell with vacuum): from 74 s to 4.2 min (both of those: 54 atoms) on 16 vCPUs, summing to 9.9 min.", "Together these used 17 vCPU-hours.", "These runs were for 6 cuts of its faces together."]}}